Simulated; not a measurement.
{"formula": "KPbSnCl5", "space_group": "C2/c", "property": "Mössbauer parameters", "of": {"nucleus": "119Sn"}, "method": {"name": "r²SCAN+rVV10", "program": "dft", "known_error": "In our tests its isomer shifts missed 27 measured ones by 0.12 mm/s on average, and its splittings were typically a quarter off, and too large for tin(II)."}, "notes": ["The parameters are for atoms at rest. Velocities are for the γ ray of 23.87 keV. The splitting has the sign of eQVzz, for the excited level's tabulated quadrupole moment Q of −132 mb (Stone, IAEA, INDC(NDS)-0833, 2021).", "The isomer shift is against CaSnO₃ or SnO₂, from the density at the nucleus by a straight line that is fitted to the measured shifts of 27 sites. How well it ranks similar crystals hasn't been tested.", "Spin–orbit coupling is left out, which can move the gradients at and beside Pb and Sn. In our tests it moved some heavy elements' by next to nothing, and Bi's in Bi₂Se₃ by over half.", "The remaining notes are on the crystal's structure and ground state.", "Without spin–orbit coupling, the gap in r²SCAN+rVV10 of a halide of Tl or Pb is typically about 10% too narrow.", "With spin–orbit coupling a gap in r²SCAN+rVV10 is usually too narrow, so it needn't be nearer the real one than the gap without."], "structure": {"cell": {"a": 10.243, "b": 11.206, "c": 9.764, "beta": 113.04}, "sites": [["K", "4e", 0, 0.0862, 0.25], ["Pb", "4c", 0.25, 0.25, 0], ["Sn", "4e", 0, 0.503, 0.25], ["Cl", "4e", 0, 0.8114, 0.25], ["Cl", "8f", 0.0172, 0.3356, 0.077], ["Cl", "8f", 0.206, 0.011, 0.0882]], "relaxed_in": "r²SCAN+rVV10", "starting_structure": "a calculated one from the Alexandria database"}, "values": {"sites": {"Sn": {"isomer_shift_mm_per_s": 3.94, "quadrupole_splitting_mm_per_s": 0.81, "Vzz_1e21_V_per_m2": -9.47, "asymmetry": 0.4, "Vzz_axis": "along b"}}}, "ground_state": {"method": "r²SCAN+rVV10", "program": "dft", "energy_above_hull_meV_per_atom": 89, "magnetic_order": "none"}, "notes_on_the_results": {"notes": ["By Löwdin's projections, Sn's valence shell holds 1.90 s and 1.40 p electrons, of which the p orbital along the axis of Vzz holds 0.53 electrons, and the two across it 0.43 each on average. These counts move charge from anions to cations, so they compare only between sites with like neighbours, and to about 0.03 electron. In our tests an imbalance of under 0.2 electron followed the gradient poorly. In a few test crystals an s electron was worth about +3.6 mm/s of shift, and a p electron −0.4."]}, "run_times": {"this_property": ["r²SCAN+rVV10 single point with electric field gradients (16 atoms, 96 k-points): 27 s on 16 vCPUs (Intel Xeon).", "r²SCAN+rVV10 single point (16 atoms, 96 k-points): 29 s on 16 vCPUs (Intel Xeon).", "Together these used 15 vCPU-minutes."]}}